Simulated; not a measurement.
{"formula": "LaMg3As3", "space_group": "P6_3/mmc", "property": "lattice thermal conductivity", "of": {"temperature_K": 300}, "method": {"name": "harmonic phonons by finite displacements in r²SCAN+rVV10", "program": "Our DFT code for the forces and phonopy 4.13 for the interpolation, with our own scripts for the force constants and sums", "known_error": "In our tests of r²SCAN, 11 of 136 crystals with a measured structure had an imaginary mode, and in 7 crystals whose lowest mode was at 20i to 73i cm⁻¹, VASP's lay within 9 cm⁻¹ of it."}, "caution": "Some of these results are doubtful; see the notes after them.", "structure": {"cell": {"a": 4.36, "c": 21.48}, "sites": [["La", "2a", 0, 0, 0], ["Mg", "2c", "1/3", "2/3", 0.25], ["Mg", "4f", "1/3", "2/3", 0.6314], ["As", "2d", "1/3", "2/3", 0.75], ["As", "4f", "1/3", "2/3", 0.083]], "relaxed_in": "r²SCAN+rVV10", "starting_structure": "a calculated one, made by putting other elements into a structure from the Materials Project or the Crystallography Open Database and relaxing it with the learned potential PET-OMat"}, "values": {"conductivity_W_per_m_K": null}, "ground_state": {"method": "r²SCAN+rVV10", "program": "our DFT code", "energy_above_hull_meV_per_atom": 19, "magnetic_order": "none"}, "notes_on_the_results": {"notes": ["No conductivity was calculated, since the Boltzmann equation needs every phonon to be real.", "There are imaginary modes at 3 of the 4 wavevectors that were calculated. The lowest calculated mode is 43i cm⁻¹ at Γ. It has 86% of its kinetic energy on Mg and 14% on As, and moves the atoms mostly along c. Mg moves furthest. So the crystal would distort at 0 K, unless zero-point motion prevents it. Heat can make such a structure stable, which harmonic phonons can't show.", "The remaining notes are on the crystal's structure and ground state.", "At its size, the gap in r²SCAN+rVV10 is typically 20 to 40% too narrow, by our tests, and can be under half the real one."]}, "run_times": {"this_property": ["Our DFT code, r²SCAN+rVV10 single point (14 atoms, 96 k-points): 16 s on 4 vCPUs (AMD EPYC).", "Our DFT code, r²SCAN+rVV10 single point, 29 runs: from 13 s (14 atoms, 96 k-points) to 43 s (28 atoms, 48 k-points) on 16 vCPUs (AMD EPYC), summing to 14 min.", "Our DFT code, r²SCAN DFPT permittivity and Born charges with their ground state (14 atoms, 72 k-points, 200-point k-mesh for the density and further k-points of its own for the field's response): 7.1 min on 4 vCPUs (Intel Xeon).", "phonopy, phonon spectrum and thermal properties from given force constants (14 atoms): 3 s on 4 vCPUs (AMD EPYC).", "phonopy, phonon density of states from given force constants (14 atoms): 2 s on 4 vCPUs (AMD EPYC).", "Together these used 4.2 vCPU-hours."]}}